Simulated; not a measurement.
{"film": "amorphous GeS₂", "guest": "Cr", "charge": "0", "method": "Plane-wave PAW DFT in our DFT code, at Γ, in fixed periodic cells with one added atom of the guest. Many starts were proposed by a learned potential, and r²SCAN found every structure here, with a cutoff of 330 eV, coarse grids and a held total spin. Energies are single points at those structures, with a free spin and the program's search for lower electronic states, in r²SCAN, r²SCAN+rVV10 and PBEsol at 570 eV, and in HSE06 and DD-PBE0 at 510 eV. (The cutoffs are smooth, and the program's warnings quote their upper ends, 10% higher.) Another method may prefer another site, spin or path than r²SCAN's. DD-PBE0 is PBE0 with 1/ε∞ of exact exchange, here 0.23. A full shell with a wide gap was tested for a magnetic state only in r²SCAN. There is no spin–orbit coupling, and no thermal or zero-point term. A cell's highest filled and lowest empty Kohn–Sham levels are given where they lie at the guest, shifted for its images, which can put them outside the gap.", "cells": "The film is modelled by 6 periodic cells, with no surface, which were chosen from 10 for a low energy and a wide gap. First a learned NEP potential quenched them from the melt at a median rate of about 0.5 K/ps under 0.3 GPa, and the learned PET-MAD-S 1.6 annealed those. r²SCAN, in an earlier build of our DFT code, then aged each by keeping whichever of over 100 local disturbances lowered it, and r²SCAN+rVV10 relaxed it to zero stress. This record uses 2 of them. ", "check_against_measurements": "This film and charge haven't been checked. In the method's main check, which it missed, singly charged ions' barriers in SiO₂ and As₂Se₃ were about a quarter too low. Six looser comparisons were from 56% too low to 31% too high, and four disputed or doubtful measurements were missed by factors of 2 to 9.", "known_errors": "Cells' barriers scatter by a median 21% of their mean. A missed chain leaves a barrier too high, and a missed site too low. Searched twice as hard from another seed, 11 barriers under 2.8 eV moved by a mean of 7% (37% at worst). Higher ones are usually too high: 11 moved by a mean of 12% (39% at worst), mostly downwards. The RPA, at r²SCAN's structures, differed from 113 full shells' barriers by a mean of 4%, and VASP's r²SCAN from 14 barriers by 1%. In cells four times as large, 9 barriers at charge +1 moved by a mean of 1.4%, and 3 other saddles weren't found again. Real films have rarer and deeper traps, and other defects, than a few small cells do.", "film_alone": {"atoms_in_a_cell": {"Ge": 34, "S": 68}, "density_g_per_cm3": 2.77, "r²SCAN_permittivity_at_Γ_as_a_median_of_three_cells": {"static": 6.29, "optical": 4.33}, "flaws_summed_over_these_cells": {"Ge with 2 bonds": 3, "Ge with 3 bonds": 2}}, "definitions": "A cell's barrier is the highest top on the lowest chain of hops found that takes the guest from its lowest site to a site at least 10 Å away, and counts from the lowest site. The search, in r²SCAN, pulled the guest from the low sites in many directions, ran elastic bands between some of them, converged the saddles that mattered, and relaxed to both sides of each. The other methods were run only at the first site and r²SCAN's one or two highest tops, so they can miss their own highest. It's that atom's own barrier, with no field and no other defect. The charge is the whole cell's, and the barrier has no correction for its images. The film's strain energy is that of its atoms as they stand, with the guest taken away, over the untouched film. Its lasting change compares the last site with the first, each emptied and relaxed. Two of the film's atoms count as bonded up to 0.33 Å over their covalent radii's sum, unless both are Si, Ge, B or P and they share two or more N, O or C neighbours. A bond is listed as broken or made only if their distance also changes by over 0.5 Å, and a metal's contacts with metals, Si or Ge aren't listed.", "this_charge's_mean_energy_over_the_stablest_at_mid-gap_eV": {"r²SCAN": 0.0, "HSE06": 0.0}, "mean_barrier_eV": {"r²SCAN": 1.64, "r²SCAN+rVV10": 1.64, "PBEsol": 1.74, "HSE06": 1.75, "DD-PBE0": 1.75}, "methods_spread_percent_of_r²SCAN's": 7, "methods_agree_on_the_cells'_order": true, "rates": {"about": "log₁₀ of the rate a second of such a move, from each method's mean barrier, with an assumed prefactor of 10¹³ a second, no field, and the film and the charge unchanged. An error of 0.2 eV is 1.5 powers of ten at 400 °C.", "100 °C": {"r²SCAN": -9.1, "r²SCAN+rVV10": -9.1, "PBEsol": -10.5, "HSE06": -10.6, "DD-PBE0": -10.6, "r²SCAN's_slowest_and_fastest_cells": [-11.6, -6.7]}, "400 °C": {"r²SCAN": 0.7, "r²SCAN+rVV10": 0.7, "PBEsol": 0.0, "HSE06": -0.1, "DD-PBE0": -0.1, "r²SCAN's_slowest_and_fastest_cells": [-0.6, 2.1]}}, "by_cell": {"cell 1": {"search": "174 pulls and 6 bands met 127 sites and 16 converged saddles, in 7,942 force calls, of which the last 3,988 gained little or nothing.", "barrier_eV": {"r²SCAN": 1.82, "r²SCAN+rVV10": 1.82, "PBEsol": 1.89, "HSE06": 1.9, "DD-PBE0": 1.9}, "r²SCAN": {"lowest_site": {"film's_bonds_changed": {"broken": {"Ge–S": 1}}, "neighbours_Å": "S 2.44, S 2.45, S 2.45, Ge 2.48, S 2.88", "guest's_Bader_charge_e": 1.1, "cell's_moment_μB": 4.0, "guest's_Hirshfeld_moment_μB": 3.76, "highest_filled_level": {"share_on_the_guest": 0.58}, "film's_strain_energy_eV": 1.4, "atoms_within_3.6_Å_of_the_guest_xyz": "S -1.92 0.48 1.43; S 1.36 1.99 0.40; S 1.48 -0.74 -1.82; Ge -0.87 -2.31 -0.21; S 0.86 -2.43 1.29; Ge 2.45 -2.55 -0.38"}, "highest_top": {"distance_from_the_lowest_site_Å": 5.0, "film's_bonds_changed_since_then": "none", "neighbours_Å": "S 2.43, S 2.49, S 2.54", "guest's_Bader_charge_e": 0.98, "cell's_moment_μB": 4.0, "guest's_Hirshfeld_moment_μB": 4.34, "highest_filled_level": {"share_on_the_guest": 0.73}, "film's_strain_energy_eV": 1.32, "atoms_within_3.6_Å_of_the_guest_xyz": "S -1.23 2.04 -0.48; S -1.41 -1.59 1.30; S 1.83 -0.32 1.73; S -1.24 -1.10 -2.73; S 2.38 -2.46 -0.88"}, "hops": [{"top_eV": 0.56, "neighbours_at_the_top_Å": "S 2.34, S 2.39, S 2.40, S 2.48, Ge 3.01", "next_site_eV": 0.34, "neighbours_there_Å": "S 2.37, S 2.39, S 2.40, S 2.47, S 2.91, Ge 3.03", "guest_moves_Å": 3.1, "film's_largest_move_Å": 0.7, "lesser_sites_passed": 2}, {"top_eV": 1.5, "neighbours_at_the_top_Å": "S 2.34, S 2.52, S 2.58", "next_site_eV": 0.41, "neighbours_there_Å": "S 2.37, S 2.46, S 2.50, S 2.56, S 2.57", "guest_moves_Å": 3.8, "film's_largest_move_Å": 0.6, "lesser_sites_passed": 1}, {"top_eV": 1.82, "neighbours_at_the_top_Å": "S 2.43, S 2.49, S 2.54", "next_site_eV": 1.6, "neighbours_there_Å": "S 2.42, S 2.45, S 2.47, S 2.48", "guest_moves_Å": 6.3, "film's_largest_move_Å": 0.7, "lesser_sites_passed": 3}, {"top_eV": 1.81, "neighbours_at_the_top_Å": "S 2.42, S 2.42, S 2.51, S 2.60", "next_site_eV": 1.45, "neighbours_there_Å": "S 2.41, S 2.41, S 2.50, S 2.52, S 2.79", "guest_moves_Å": 0.9, "film's_largest_move_Å": 1.0}, {"top_eV": 1.81, "neighbours_at_the_top_Å": "S 2.40, S 2.42, S 2.47, S 2.51", "next_site_eV": 1.33, "neighbours_there_Å": "S 2.41, S 2.48, S 2.51, S 2.53, S 2.56, Ge 2.99", "guest_moves_Å": 1.6, "film's_largest_move_Å": 0.8}, {"top_eV": 1.59, "neighbours_at_the_top_Å": "S 2.33, S 2.39, S 2.50, S 2.66", "next_site_eV": 1.44, "neighbours_there_Å": "S 2.32, S 2.39, S 2.43, S 2.51", "guest_moves_Å": 1.6, "film's_largest_move_Å": 0.6}], "film's_bonds_changed_at_the_end": "none", "lasting_change_in_the_film_eV": 0.0}}, "cell 2": {"search": "199 pulls and 8 bands met 124 sites and 25 converged saddles, in 9,064 force calls, of which the last 4,506 gained little or nothing.", "barrier_eV": {"r²SCAN": 1.46, "r²SCAN+rVV10": 1.46, "PBEsol": 1.6, "HSE06": 1.6, "DD-PBE0": 1.59}, "r²SCAN": {"lowest_site": {"film's_bonds_changed": "none", "neighbours_Å": "S 2.40, S 2.46, S 2.48, S 2.50, S 2.70, Ge 3.17", "guest's_Bader_charge_e": 1.21, "cell's_moment_μB": 4.0, "guest's_Hirshfeld_moment_μB": 3.66, "highest_filled_level": {"share_on_the_guest": 0.5}, "lowest_empty_level": {"share_on_the_guest": 0.54}, "film's_strain_energy_eV": 1.8, "atoms_within_3.6_Å_of_the_guest_xyz": "S 1.27 0.70 1.91; S -0.63 -1.94 1.38; S -1.91 -0.56 -1.49; S 1.71 0.67 -1.69; S -1.99 1.21 1.36; Ge -0.88 -0.07 3.05; Ge -2.42 -2.21 0.06; Ge 2.83 -0.89 2.03"}, "highest_top": {"distance_from_the_lowest_site_Å": 7.5, "film's_bonds_changed_since_then": {"broken": {"Ge–S": 1}}, "neighbours_Å": "S 2.29, S 2.36, S 2.36, Ge 2.89", "guest's_Bader_charge_e": 1.16, "cell's_moment_μB": 4.0, "guest's_Hirshfeld_moment_μB": 3.64, "lowest_empty_level": {"share_on_the_guest": 0.57}, "film's_strain_energy_eV": 2.28, "atoms_within_3.6_Å_of_the_guest_xyz": "S 0.03 -0.96 2.08; S 1.82 1.42 -0.49; S -1.01 -1.91 -0.96; Ge 0.04 2.89 0.01; Ge 0.06 -2.79 0.92; S 0.52 2.52 2.23"}, "hops": [{"top_eV": 0.87, "top_is": "the highest point of a pull or a band, as no saddle converged", "neighbours_at_the_top_Å": "S 2.35, S 2.53, S 2.57, S 2.60, S 2.66", "next_site_eV": 0.19, "neighbours_there_Å": "S 2.40, S 2.49, S 2.52, S 2.55, S 2.61", "guest_moves_Å": 1.0, "film's_largest_move_Å": 1.3, "lesser_sites_passed": 2}, {"top_eV": 1.33, "neighbours_at_the_top_Å": "S 2.34, S 2.46, S 2.60, S 2.75", "next_site_eV": 0.49, "neighbours_there_Å": "S 2.39, S 2.42, S 2.44, S 2.47, S 2.54, Ge 2.90", "guest_moves_Å": 4.7, "film's_largest_move_Å": 1.2, "lesser_sites_passed": 3}, {"top_eV": 1.36, "neighbours_at_the_top_Å": "Ge 2.47, S 2.54, S 2.71, S 2.87", "next_site_eV": 0.25, "neighbours_there_Å": "S 2.38, S 2.42, S 2.42, S 2.42", "guest_moves_Å": 5.0, "film's_largest_move_Å": 1.8, "lesser_sites_passed": 2}, {"top_eV": 0.8, "neighbours_at_the_top_Å": "S 2.36, S 2.45, S 2.46, S 2.74", "next_site_eV": 0.59, "neighbours_there_Å": "S 2.39, S 2.44, S 2.52, S 2.56", "guest_moves_Å": 1.0, "film's_largest_move_Å": 1.2}, {"top_eV": 1.46, "neighbours_at_the_top_Å": "S 2.29, S 2.36, S 2.36, Ge 2.89", "next_site_eV": 0.69, "neighbours_there_Å": "S 2.30, S 2.38, S 2.43, S 2.45, Ge 2.83", "guest_moves_Å": 3.2, "film's_largest_move_Å": 2.0, "lesser_sites_passed": 1}, {"top_eV": 1.12, "neighbours_at_the_top_Å": "S 2.33, S 2.43, S 2.45, S 2.69, S 2.88", "next_site_eV": 1.08, "neighbours_there_Å": "S 2.32, S 2.43, S 2.44, S 2.51", "guest_moves_Å": 2.2, "film's_largest_move_Å": 1.2, "lesser_sites_passed": 1}], "film's_bonds_changed_at_the_end": {"broken": {"Ge–S": 1}}, "lasting_change_in_the_film_eV": 1.2}}}, "doubts": ["Some of these results are doubtful; see the notes after them."], "notes_on_the_results": {"doubts": ["At the lowest site in cell 1, the guest binds to or undoes a flaw of the cell's own (Ge with 2 bonds), which may hold some of the charge, and may be rarer in a real film.", "At the lowest site in cell 2, the guest binds to or undoes a flaw of the cell's own (Ge with 3 bonds), which may hold some of the charge, and may be rarer in a real film.", "In cell 2 the guest leaves the film damaged, so a lower way probably exists, which may be a collective one."]}, "run_times": ["further relaxations at one charge, in r²SCAN at the searches' cutoff, in our DFT code, 2 runs (103 atoms): 203 to 208 s each on one H100.", "a stretch of the search for hops, in r²SCAN at the searches' cutoff, in our DFT code, 2 runs (103 atoms): 1,990 to 2,227 s each on one H100.", "single points in r²SCAN, with the search for lower states, in our DFT code, 7 runs (102 to 103 atoms): 327 to 3,143 s each on 8 vCPUs (AMD EPYC 9755).", "single points in r²SCAN, then r²SCAN+rVV10, then PBEsol, with the search for lower states, in our DFT code, 6 runs (103 atoms): 543 to 841 s each on 8 vCPUs (AMD EPYC 9755).", "single points in HSE06, then DD-PBE0, with the search for lower states, in our DFT code, 6 runs (103 atoms): 38 to 49 s each on one H100.", "relaxations of the film with the guest taken out, in r²SCAN at the searches' cutoff, in our DFT code, 2 runs (102 atoms): 603 to 851 s each on 4 vCPUs (AMD EPYC 9755).", "bands that could complete a lower chain, in r²SCAN at the searches' cutoff, in our DFT code (103 atoms): 91 s on one H100."]}